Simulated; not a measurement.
{"step": "SiHCl3* → SiCl3* + H*", "covered_by": "CH2CHCH2*, 4 in the cell, or 3.4 a nm²", "face": "CoSi(100)", "about": "Part of a network of reactions for the thermal atomic layer deposition of CoSi on itself. The slab was cut from the crystal at rev-vdW-DF2's lattice (a = 4.419 Å), and is 7.5 Å thick, with its lowest 50% of atoms held and Co and Si outermost. In rev-vdW-DF2 it had the lowest surface energy, by only 1 to 3%, of 29 endings of 6 low-index faces that aren't polar, each in its smallest cell, at chemical potentials midway between those of the film's equilibria with its two neighbouring solids. In rev-vdW-DF2's tests of this slab with Cl, CO and an adatom, a finer k-mesh than the energies' moved an energy of adsorption by up to 0.008 eV (0.5%), a wider cell (where the site was the same) by 0.005 eV (0.3%), and more held layers by 0.01 eV (0.7%), where the percentages are of those energies' mean size. The clean slab has no moment in rev-vdW-DF2, but r²SCAN+rVV10 has a magnetic state that is 20 meV an atom lower, which isn't used.", "method": "Plane-wave PAW DFT in our DFT code. rev-vdW-DF2 made the structures and vibrations, from starts that learned potentials proposed, and r²SCAN+rVV10, optB88-vdW and RPBE are single points on those structures. optB88-vdW is close kin to rev-vdW-DF2, so their agreement shows little. RPBE has no dispersion, so it binds large fragments too weakly, to the slab and to each other. A star marks what is adsorbed. Energies are electronic, with no zero-point energy unless they say so. PET-MAD ran with D3 dispersion. The slab is Co48Si48, with its lowest 48 atoms held, in a cell of 1.17 nm² by 25 Å, with a dipole correction. Its k-mesh is 2×2 shifted for structures and 3×3 for energies, which are extrapolated from a Gaussian smearing of 0.2 eV. Each energy had a search for lower electronic states. rev-vdW-DF2's also tested for a magnet, and the other methods have spin only where it found one. In a bond or a structure the slab's atoms are marked (s) and the layer's (l), and z is from the slab's highest atom under the layer alone. Atoms count as bonded within 1.22 times the sum of their covalent radii plus 0.1 Å, and hollows of different stacking aren't told apart. Wavenumbers are with the slab held still, so by the reduced mass the stretch of a bond to one of its atoms is too low, by up to about half where that atom is much the lighter. The layer is held still too, so the stretch of a heavy atom's bond to one of its light atoms can be several times too low. The layer's copies are spectators, and whatever the equation names is added to them. Every structure has that same count, which stay whole on the slab but are arranged anew, and its energy is taken against the layer alone, as its own search arranged it, which needn't be the lowest way. What is added can squeeze the spectators into the rest of a small cell, which can cost more than on a wide face at this coverage. Only a metal atom that is added, bare or in a complex, may bond to spectators, and not if one of its ligands is their like. Any other bond to one counts as another species, and so as another step. Whether such a layer would form, or last at a process's temperature, isn't tested here. Each reactant and product is at its lowest found, in a cell of its own with the whole layer. But SiHCl3* was sought by landing the free molecule, so a lower form may lie behind a barrier. A path may pass through such a form, and the values still count from the given one.", "the_layer_alone_in_rev-vdW-DF2": {"copies_by_their_bonds": {"C to 1 Co (×2); C to 1 Si": 4}}, "search": "The learned potential PET-MAD began 18 scans and 40 guesses with the bonds half made, tried tops in 64 further arrangements of the spectators, and refined the lowest. DFT tried 3 of its lowest paths, and a lower one may exist. Moves between sites, of the spectators too, are taken to be faster than the step.", "known_errors": ["Against 15 barriers of small molecules on Ru, Rh, Ir and NiAl, derived from measurements (three are those of functionals that match molecular beams, one of them RPBE), the mean absolute error was 0.41 eV (46% of the mean size) in rev-vdW-DF2, 0.50 (55%) in r²SCAN+rVV10, 0.35 (39%) in optB88-vdW and 0.16 (18%) in RPBE. On average rev-vdW-DF2 put the 7 from the gas 0.56 eV (77%) too low, the 5 splittings on the surface 0.29 eV (31%) too low and the 3 recombinations 0.28 eV (22%) too high. In rev-vdW-DF2, 29 differences between them of over 0.2 eV (0.87 on average) were 58% off, and 86% had the right sign. So rev-vdW-DF2 missed our pass mark (0.2 eV and 25%, with differences under 50% off and 85% right in sign). RPBE met it. Trends between faces are barely tested. No measured case had a halogen, a precursor or a large ligand, or was on Mo or a silicide.", "That check is of clean faces. Among spectators only two values were checked, water's binding among O on Ru and CO's barrier to burning among O on Rh (with 0.44 of a layer, against the measured 0.5), and the mean absolute error was 0.18 eV (20% of the mean size) in rev-vdW-DF2, 0.33 (37%) in r²SCAN+rVV10, 0.18 (21%) in optB88-vdW and 0.27 (30%) in RPBE. These are too few for a pass.", "A lower arrangement may exist. A fragment that is no step's reactant has seldom had such a start.", "Of 161 random states and tops on covered faces, a search twice as long from another seed found one lower by over 0.1 eV for 29 (18%), by 1.12 eV at most, and only a higher one for 25. It found one for 1 of the 2 that had none.", "In 14 random cases with no spin in the narrower cells, VASP's r²SCAN+rVV10 gave the saddles' heights over their two ends within 0.008 eV of this program's on average (1.0% of their mean size), and 0.04 eV at worst."], "outcome": "The top is a saddle that was converged on DFT's forces, with a negative curvature along its mode. DFT relaxations from its two sides gave the structures before and after it. Those could stop at 0.05 eV/Å, so either may be a shelf and no true minimum.", "top_above_the_reactants_eV": {"covered": {"rev-vdW-DF2": 0.11, "r²SCAN+rVV10": 0.17, "optB88-vdW": 0.13, "RPBE": 0.12, "range": "0.06 eV, 45% of their mean size (0.06 eV without RPBE)"}, "clean": {"r²SCAN+rVV10": -0.05, "optB88-vdW": 0.15, "RPBE": 0.04}}, "top_above_the_free_molecule_eV": {"covered": {"rev-vdW-DF2": -0.77, "r²SCAN+rVV10": -0.97, "optB88-vdW": -0.74, "RPBE": 1.21, "range": "2.18 eV, 236% of their mean size (0.23 eV without RPBE)", "signs": "differ, but only by RPBE's"}, "clean": {"r²SCAN+rVV10": -1.32, "optB88-vdW": -1.04, "RPBE": 0.04}}, "rise_of_the_top_from_the_clean_face_eV": {"rev-vdW-DF2": 0.41, "r²SCAN+rVV10": 0.35, "optB88-vdW": 0.3, "RPBE": 1.17, "range": "0.87 eV, 156% of their mean size (0.11 eV without RPBE)", "signs": "agree"}, "entrance": "PET-MAD pressed the molecule through the layer onto the slab and lifted it off in several ways, and DFT relaxed only the highest point of the lowest one or two, with the height of its centre held and springs that keep its bonds from stretching far, which can raise it. A point whose layer then moved by over 0.8 Å is passed over, so the easiest way in may be lower. It lay 4.2 Å from the slab, and at 0.09 eV against the free molecule in rev-vdW-DF2. So no clear barrier over the gas was seen, but the potential may hide one further in.", "rates": {"about": "By transition-state theory, at kT/h over the highest in free energy of the top and the two sides, with no tunnelling, diffusion or count of equivalent paths. Where two fragments meet, a constant is per site, and is to be multiplied by both coverages. The adsorbate's atoms vibrate harmonically on a rigid slab, with imaginary modes and those under 50 cm⁻¹ raised to that, which understates the entropy of what is loosely bound. They leave out the layer's own vibrations and the entropy of its arrangements. The products apart have no energy here, so no rise to them is counted.", "°C": [200, 300, 400], "forward": {"rev-vdW-DF2_zero_point_change_to_the_top_eV": -0.05, "rev-vdW-DF2_prefactor_over_the_top_at_300_°C_per_s": "1.3e+13", "log10_rate_constant_per_s": {"rev-vdW-DF2": [12.4, 12.6, 12.7], "r²SCAN+rVV10": [11.8, 12.1, 12.3], "optB88-vdW": [12.3, 12.5, 12.6], "RPBE": [12.3, 12.5, 12.7], "range": [0.6, 0.5, 0.4], "range_without_RPBE": [0.6, 0.5, 0.4]}}, "from_the_gas": {"about": "Of an ideal gas that is trapped at every collision, and then either leaves or takes this step, on 15 sites a nm². It assumes a free way to where the path begins, which may be a ready hole in the layer, so the real chance may be orders of magnitude lower.", "collisions_per_site_and_s_at_10_Pa": [6900.0, 6300.0, 5800.0], "log10_chance_per_collision_if_the_way_in_is_free": {"rev-vdW-DF2": [0.0, 0.0, 0.0], "r²SCAN+rVV10": [0.0, 0.0, 0.0], "optB88-vdW": [0.0, 0.0, 0.0], "RPBE": [-17.0, -14.7, -13.0], "range": [17.0, 14.7, 13.0], "range_without_RPBE": [0.0, 0.0, 0.0]}}}, "in_rev-vdW-DF2": {"apart": {"SiHCl3*": "Si to 1 Co and 1 Si; H to 1 Co; Cl to 1 Co", "H*": "H to 2 Co"}, "along_the_path": {"before": {"eV_against_the_top_on_the_structures_mesh": -0.11, "parting_Si2–H3_Å": 1.86, "bonded": "Si to 1 Co and 1 Si; H to 1 Co; Cl to 1 Co"}, "top": {"eV_against_the_top_on_the_structures_mesh": 0.0, "parting_Si2–H3_Å": 2.57, "bonded": "Si to 1 Co and 1 Si; H to 1 Co; Cl to 1 Co"}, "after": {"eV_against_the_top_on_the_structures_mesh": -0.05, "parting_Si2–H3_Å": 2.95, "bonded": "Si to 1 Co and 1 Si; H to 2 Co; Cl to 1 Co"}}, "at_the_top": {"bonds_to_the_slab_Å": {"Si2–Co(s)": [2.25], "Si2–Si(s)": [2.73], "H3–Co(s)": [1.53], "Cl4–Co(s)": [2.4]}, "own_bonds_Å": {"Cl1–Si2": 2.13, "Si2–Cl4": 2.33, "Si2–Cl5": 2.1}, "bader_charge_e": -0.53, "bader_charges_e": {"Cl1": -0.71, "Si2": 1.71, "H3": -0.19, "Cl4": -0.62, "Cl5": -0.72}, "work_function_eV": {"the_layer_alone": 4.07, "with_it": 4.7}, "wavenumbers_cm-1": "348i 58 70 92 130 146 164 168 213 259 293 447 474 492 1765", "to_the_nearest_spectators_Å": ["Cl1–H(l) 2.28", "Cl1–H(l) 2.58", "Cl5–H(l) 2.70"], "structure_Å": "Cl1 0.00 0.00 2.92; Si2 -1.61 -0.93 1.88; H3 -2.84 1.00 0.73; Cl4 -0.42 -2.93 2.00; Cl5 -2.85 -1.27 3.54; Si(s) -1.78 -2.41 -0.40; Co(s) -2.50 -0.26 -0.07; Co(s) 0.32 -3.25 -0.26; H(l) -0.88 1.83 1.88; H(l) 2.01 -1.23 1.87; H(l) -4.11 -2.94 1.83"}}, "notes": ["On the clean face, the Si–H distance is already 1.96 Å in the minimum before the saddle, which is past what counts as a bond. ", "Where a top lies below the reactants or the products, the barrier is only the rise to the higher of those.", "In RPBE the reactant lies above the free molecule at this structure, so barriers and rates from that state mean little there."], "doubts": ["Some of these results are doubtful; see the notes after them."], "notes_on_the_results": {"doubts": ["SiHCl3* on the clean face has a pose 0.54 eV lower in rev-vdW-DF2 that counts as broken, though its Si–H distance is only 1.91 Å, so its energy depends on where a bond is taken to end.", "In rev-vdW-DF2 4 of 5 starts of SiHCl3* on the clean face didn't stay as they were. The lowest of those became SiCl3* + H*, 0.54 eV below the given state, which may be short-lived.", "On PET-MAD 16 of 112 starts of SiHCl3* on the clean face broke up, so it may split as it lands. Its state is only the lowest that stayed whole."]}, "run_times": ["a search for a fragment's layers with the learned potential PET-MAD (176 atoms): 5,891 s on 16 vCPUs (AMD EPYC).", "anneals by molecular dynamics, and relaxations with a learned potential, and not DFT (128 atoms): 136 s on one shared H100.", "relaxations with a learned potential, and not DFT (128 atoms): 2 s on one shared H100.", "rev-vdW-DF2 relaxation of a slab in our DFT code, 5 runs (128 atoms): 134 to 301 s each on 16 vCPUs (AMD EPYC, Intel Xeon).", "rev-vdW-DF2 single point on a slab in our DFT code, with a search for lower electronic states, 4 runs (128 to 133 atoms): 40 to 891 s each on 16 vCPUs (AMD EPYC, Intel Xeon).", "a search for a fragment's poses with the learned potential PET-MAD (101 atoms): 1,091 s on 16 vCPUs (AMD EPYC).", "a search for a step's saddles with the learned potential PET-MAD, 2 runs (101 to 133 atoms): 974 to 2,590 s each on 16 vCPUs (AMD EPYC).", "a search for a fragment's poses among spectators with the learned potential PET-MAD (133 atoms): 2,030 s on 16 vCPUs (Intel Xeon).", "rev-vdW-DF2 search for a saddle and its ends in our DFT code, with the learned potential PET-MAD choosing the steps (133 atoms): 783 s on 16 vCPUs (AMD EPYC).", "r²SCAN+rVV10 single point on a slab in our DFT code, with a search for lower electronic states, 2 runs (128 to 133 atoms): 232 to 271 s each on 16 vCPUs (Intel Xeon).", "optB88-vdW single point on a slab in our DFT code, with a search for lower electronic states, 2 runs (128 to 133 atoms): 53 to 144 s each on 16 vCPUs (AMD EPYC, Intel Xeon).", "RPBE single point on a slab in our DFT code, with a search for lower electronic states, 2 runs (128 to 133 atoms): 48 to 55 s each on 16 vCPUs (AMD EPYC).", "rev-vdW-DF2 force constants of an adsorbate by finite differences in our DFT code (133 atoms): 480 s on 16 vCPUs (AMD EPYC)."]}